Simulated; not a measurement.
{"formula": "Mg2SnSiP4", "space_group": "I-4", "property": "surface energy and band edges", "of": {"face": "(1 1 0)", "terminations": ["P, with MgSn at 0.18 Å beneath it as cut", "MgSiP2, with P at 1.87 Å beneath it as cut"]}, "method": {"name": "r²SCAN on a slab, with HSE06 for the band edges that are marked so", "program": "dft", "known_error": "In our tests on ten faces, ionisation energies were on average 0.4 eV off in HSE06 and 0.8 in r²SCAN, and up to 1.1 and 1.7 too low (MgO), and seven faces' affinities 0.3 and 0.4 eV off on average, and up to 0.9 and 1.2; the surface energy is untested."}, "notes": ["The band edges are the crystal's own, and leave out the face's states in the gap, which either side may hold.", "The cut breaks 4.5 Mg–P (2.53 to 2.57 Å), 2.2 Si–P (2.26 Å) and 2.2 Sn–P (2.52 Å) bonds per nm², for the two new faces together.", "The slab's two sides differ, so its energy and stress are their means, and any pair of numbers is in the order of the terminations.", "The slab is bare and stoichiometric. A learned potential (PET-OMat) chose its cut and starting positions, from which r²SCAN relaxed it, with its middle held. A reconstruction may have been missed.", "The values leave out spin–orbit coupling.", "The remaining notes are on the crystal's structure and ground state.", "The gap in r²SCAN is typically 20 to 30% too narrow, by our tests."], "values": {"mean_surface_energy_J_per_m2": 0.84, "ionisation_energy_eV": [5.65, 5.81], "electron_affinity_eV": [3.67, 3.84], "ionisation_energy_hse06_eV": [5.88, 6.06], "electron_affinity_hse06_eV": [3.54, 3.72], "empty_surface_states_below_conduction_bottom_eV": 0.59, "mean_tensile_surface_stress_averaged_over_directions_N_per_m": 0.6, "outer_atoms_move_out_from_slab_middle_A": [{"P": 0.2}, {"P": {"least": 0.1, "greatest": 0.3}, "Si": -0.46, "Mg": -0.33}]}, "structure": {"cell": {"a": 5.8, "c": 10.888}, "sites": [["Mg", "2a", 0, 0, 0], ["Mg", "2c", 0, 0.5, 0.25], ["Sn", "2b", 0, 0, 0.5], ["Si", "2d", 0, 0.5, 0.75], ["P", "8g", 0.2287, 0.273, 0.8661]], "relaxed_in": "r²SCAN", "starting_structure": "a calculated one from the Open Quantum Materials Database", "slab": {"atoms": 40, "thickness_A": 20.5, "surface_cell": {"a": 6.82, "b": 6.82, "gamma": 106.0}}}, "ground_state": {"method": "r²SCAN", "program": "dft", "energy_above_hull_meV_per_atom": 4, "magnetic_order": "none"}, "run_times": {"this_property": ["The learned potential PET-OMat, first guess at the structure, which DFT may not use (8 atoms): 9 s on 4 vCPUs (AMD EPYC).", "The learned potential PET-OMat, screening and relaxations of candidate slabs, 3 runs (at most 128 atoms): from 66 s (1 face) to 6.5 min (14 faces) on 16 vCPUs (AMD EPYC), summing to 8.8 min.", "r²SCAN single point, 23 runs: from 11 s (16 atoms, 105 k-points) to 3.2 min (64 atoms, 50 k-points, cell with vacuum) on 16 vCPUs (AMD EPYC), summing to 17 min.", "r²SCAN single point, 8 runs: from 6 s (8 atoms, 54 k-points) to 38 s (16 atoms, 105 k-points) on 4 vCPUs (AMD EPYC), summing to 2.4 min.", "r²SCAN relaxation in a fixed cell, 8 runs (cell with vacuum): from 21 s (24 atoms, 9 k-points, 7 steps) to 1.7 min (64 atoms, 8 k-points, 12 steps) on 16 vCPUs (AMD EPYC), summing to 6.9 min.", "r²SCAN single point with band energies, 4 runs (cell with vacuum): from 44 s (40 atoms, 9 k-points, bands at 20 k-points) to 2.1 min (64 atoms, 15 k-points, bands at 22 k-points) on 16 vCPUs (AMD EPYC), summing to 6.2 min.", "r²SCAN single point with band energies (8 atoms, 4×4×4 k-mesh, bands at 1 k-point): 7 s on 4 vCPUs (AMD EPYC).", "HSE06 single point with band energies (8 atoms, 4×4×4 k-mesh, bands at 2 k-points): 20 s on 16 vCPUs (AMD EPYC).", "HSE06 single point, 4 runs (cell with vacuum): from 99 s (24 atoms, 4 k-points) to 18 min (48 atoms, 6 k-points) on 16 vCPUs (AMD EPYC), summing to 51 min.", "Together these used 24 vCPU-hours.", "These runs were for 6 cuts of its faces together."]}}